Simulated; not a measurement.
{"step": "AlH2Cl* → AlHCl* + H*", "face": "Ir(111)", "about": "Part of a network of reactions for the thermal atomic layer deposition of Ir on itself. The slab was cut from the crystal at rev-vdW-DF2's lattice (a = 3.859 Å), and is 11.1 Å thick, with its lowest 67% of atoms held. In rev-vdW-DF2's tests of this slab with Cl, CO and an adatom, a finer k-mesh than the energies' moved an energy of adsorption by up to 0.02 eV (1.0%), a wider cell (where the site was the same) by 0.05 eV (2.3%), and more held layers by 0.06 eV (2.9%), where the percentages are of those energies' mean size.", "method": "Plane-wave PAW DFT in our DFT code. rev-vdW-DF2 made the structures and vibrations, from starts that learned potentials proposed, and r²SCAN+rVV10, optB88-vdW and RPBE are single points on those structures. optB88-vdW is close kin to rev-vdW-DF2, so their agreement shows little, and RPBE has no dispersion, so it binds large fragments too weakly. A star marks what is adsorbed. Each fragment is alone in its cell on a clean face, where a film that grows is crowded and rough. Energies are electronic, with no zero-point energy unless they say so. The slab is Ir96, with its lowest 64 atoms held, in a cell of 1.03 nm² by 27.5 Å, with a dipole correction. Its k-mesh is 2×2 shifted for structures and 3×3 shifted for energies, which are extrapolated from a Gaussian smearing of 0.2 eV. Each energy had a search for lower electronic states. rev-vdW-DF2's also tested for a magnet, and the other methods have spin only where it found one. Wavenumbers are with the slab held still, so by the reduced mass the stretch of a bond to one of its atoms is too low, by up to about half where that atom is much the lighter. Reactants and products are each at their lowest found, and apart, from runs that aren't among those timed here. Free molecules and solids were relaxed in rev-vdW-DF2 too, in cells and meshes of their own, and each method has one cutoff for them and the slab. Atoms count as bonded within 1.22 times the sum of their covalent radii plus 0.1 Å, and hollows of different stacking aren't told apart.", "search": "The learned potential PET-MAD began 18 scans and 40 guesses with the bonds half made, and refined the lowest, which it also tried at 24 other places. Another learned potential climbed from 32 copies of the lowest tops. DFT tried 1 of the lowest paths, and a lower one may exist. Moves between sites and conformers are taken to be faster than the step. One calculator jumped between all these structures, which is the likely cause of any warning on its trajectory's energy.", "known_errors": ["Against 15 barriers of small molecules on Ru, Rh, Ir and NiAl, derived from measurements (three are those of functionals that match molecular beams, one of them RPBE), the mean absolute error was 0.41 eV (46% of the mean size) in rev-vdW-DF2, 0.50 (55%) in r²SCAN+rVV10, 0.35 (39%) in optB88-vdW and 0.16 (18%) in RPBE. On average rev-vdW-DF2 put the 7 from the gas 0.56 eV (77%) too low, the 5 splittings on the surface 0.29 eV (31%) too low and the 3 recombinations 0.28 eV (22%) too high. In rev-vdW-DF2, 29 differences between them of over 0.2 eV (0.87 on average) were 58% off, and 86% had the right sign. So rev-vdW-DF2 missed our pass mark (0.2 eV and 25%, with differences under 50% off and 85% right in sign). RPBE met it. Trends between faces are barely tested. No measured case had a halogen, a precursor or a large ligand, or was on Mo or a silicide.", "In all 26 whole reactions that were checked against tabulated enthalpies (of metal halides, carbonyls and RuO₄), all four methods put the way from the gaseous precursor to the film too far uphill, by a mean 1.6 to 1.9 eV a molecule (47% to 57% of the mean size). Their spread doesn't show this error, and how it's shared among the steps is unknown.", "A random 162 steps were searched again on PET-MAD alone, about three times as hard and from another seed. In rev-vdW-DF2 its top was over 0.1 eV lower (about 14% of a typical barrier) in 24, and that much higher in 11. Only 10 of the lower ones were converged saddles that lead to the products, and those were at most 0.5 eV lower.", "As a test of the program alone, VASP made r²SCAN+rVV10 single points on the same structures for 1099 steps of smaller fragments without spin. Its barriers differed from our DFT code's by a mean 0.004 eV (0.6% of their mean size), and by at most 0.03."], "outcome": "The top is a saddle that was converged on DFT's forces, with a negative curvature along its mode. DFT relaxations from its two sides gave the structures before and after it. Those could stop at 0.05 eV/Å, so either may be a shelf and no true minimum. The Al–H distance is already 2.07 Å in the minimum before this saddle, as such a bond is stretched in the reactant too.", "top_above_the_reactants_eV": {"rev-vdW-DF2": 0.14, "r²SCAN+rVV10": 0.18, "optB88-vdW": 0.17, "RPBE": 0.17, "range": "0.04 eV, 24% of their mean size (0.04 eV without RPBE)"}, "top_above_the_free_molecule_eV": {"rev-vdW-DF2": -3.98, "r²SCAN+rVV10": -4.59, "optB88-vdW": -3.8, "RPBE": -3.3, "range": "1.29 eV, 33% of their mean size (0.79 eV without RPBE)", "signs": "agree"}, "reaction_energy_eV": {"rev-vdW-DF2": 0.05, "r²SCAN+rVV10": 0.09, "optB88-vdW": 0.04, "RPBE": 0.06, "range": "0.05 eV, of values near zero (0.05 eV without RPBE)", "signs": "agree"}, "rates": {"about": "By transition-state theory, at kT/h over the highest in free energy of the top and the two sides, with no tunnelling, diffusion or count of equivalent paths. Where two fragments meet, a constant is per site, and is to be multiplied by both coverages. The adsorbate's atoms vibrate harmonically on a rigid slab, with imaginary modes and those under 50 cm⁻¹ raised to that, which understates the entropy of what is loosely bound.", "°C": [200, 300, 400], "forward": {"rev-vdW-DF2_zero_point_change_to_the_top_eV": -0.07, "rev-vdW-DF2_prefactor_over_the_top_at_300_°C_per_s": "1.2e+13", "log10_rate_constant_per_s": {"rev-vdW-DF2": [12.2, 12.4, 12.6], "r²SCAN+rVV10": [11.8, 12.1, 12.3], "optB88-vdW": [12.0, 12.2, 12.4], "RPBE": [12.0, 12.2, 12.4], "range": [0.4, 0.3, 0.3], "range_without_RPBE": [0.4, 0.3, 0.3]}}, "backward": {"rev-vdW-DF2_zero_point_change_to_the_top_eV": -0.06, "rev-vdW-DF2_prefactor_over_the_top_at_300_°C_per_s": "7.3e+12", "log10_rate_constant_per_s": {"rev-vdW-DF2": [12.5, 12.6, 12.6], "r²SCAN+rVV10": [12.5, 12.6, 12.7], "optB88-vdW": [12.1, 12.3, 12.4], "RPBE": [12.3, 12.5, 12.6], "range": [0.4, 0.3, 0.3], "range_without_RPBE": [0.4, 0.3, 0.3]}}, "from_the_gas": {"about": "Of an ideal gas that is trapped at every collision, and then either leaves or takes this step, on 15 sites a nm².", "collisions_per_site_and_s_at_10_Pa": [10000.0, 9100.0, 8400.0], "log10_chance_per_collision": {"rev-vdW-DF2": [0.0, 0.0, 0.0], "r²SCAN+rVV10": [0.0, 0.0, 0.0], "optB88-vdW": [0.0, 0.0, 0.0], "RPBE": [0.0, 0.0, 0.0], "range": [0.0, 0.0, 0.0], "range_without_RPBE": [0.0, 0.0, 0.0]}}}, "in_rev-vdW-DF2": {"apart": {"AlH2Cl*": "Al to 3 Ir; H to 1 Ir (×2)", "AlHCl*": "Al to 3 Ir; H to 1 Ir", "H*": "H to 1 Ir"}, "along_the_path": {"before": {"eV_against_the_top_on_the_structures_mesh": -0.13, "parting_Al1–H3_Å": 2.07, "bonded": "Al to 3 Ir; H to 1 Ir (×2)"}, "top": {"eV_against_the_top_on_the_structures_mesh": 0.0, "parting_Al1–H3_Å": 2.83, "bonded": "Al to 3 Ir; H to 1 Ir (×2)"}, "after": {"eV_against_the_top_on_the_structures_mesh": 0.0, "parting_Al1–H3_Å": 2.9, "bonded": "Al to 3 Ir; H to 2 Ir; H to 1 Ir"}}, "at_the_top": {"bonds_to_the_slab_Å": {"Al1–Ir(s)": [2.46, 2.47, 2.53], "H3–Ir(s)": [1.69], "H4–Ir(s)": [1.62]}, "own_bonds_Å": {"Al1–Cl2": 2.09}, "bader_charge_e": 1.09, "bader_charges_e": {"Al1": 2.13, "Cl2": -0.79, "H3": -0.08, "H4": -0.17}, "work_function_eV": {"clean": 5.75, "with_it": 5.82}, "d_band_centre_of_the_bonded_atoms_when_clean_eV": -2.13, "largest_move_of_a_slab_atom_Å": 0.15, "wavenumbers_cm-1": "92i 53 56 181 191 215 316 389 588 599 1644 2006", "structure_Å": "Al1 0.00 0.00 1.95; Cl2 0.00 -0.03 4.05; H3 -2.65 -0.73 1.31; H4 -0.07 2.08 1.72; Ir(s) 1.37 -0.72 0.04; Ir(s) -0.06 1.75 0.13; Ir(s) -1.47 -0.71 0.10"}}, "notes": ["No barrier was sought between the gas and its adsorbed state."], "doubts": ["Some of these results are doubtful; see the notes after them."], "notes_on_the_results": {"doubts": ["AlH2Cl* is 1.02 eV higher in rev-vdW-DF2 in the lowest pose found with no bond past the usual limit.", "AlHCl* is 1.05 eV higher in rev-vdW-DF2 in the lowest pose found with no bond past the usual limit."]}, "run_times": ["a search for a fragment's poses with the learned potential PET-MAD (100 atoms): 375 s on 16 vCPUs (AMD EPYC).", "a search for a step's saddles with the learned potential PET-MAD (100 atoms): 1,286 s on 16 vCPUs (AMD EPYC).", "rev-vdW-DF2 search for a saddle and its ends in our DFT code, with the learned potential PET-MAD choosing the steps, 3 runs (100 atoms): 215 to 1,008 s each on 16 vCPUs (AMD EPYC, Intel Xeon).", "rev-vdW-DF2 relaxation of a slab in our DFT code (96 atoms): 58 s on 16 vCPUs (AMD EPYC).", "rev-vdW-DF2 single point on a slab in our DFT code, with a search for lower electronic states, 3 runs (96 to 100 atoms): 30 to 457 s each on 16 vCPUs (AMD EPYC).", "r²SCAN+rVV10 single point on a slab in our DFT code, with a search for lower electronic states, 2 runs (96 to 100 atoms): 206 to 320 s each on 16 vCPUs (AMD EPYC).", "optB88-vdW single point on a slab in our DFT code, with a search for lower electronic states, 2 runs (96 to 100 atoms): 52 to 168 s each on 16 vCPUs (AMD EPYC, Intel Xeon).", "RPBE single point on a slab in our DFT code, with a search for lower electronic states, 2 runs (96 to 100 atoms): 39 to 68 s each on 16 vCPUs (AMD EPYC).", "searches for saddles and their ends with a learned potential, and not DFT (100 atoms): 25 s on one shared H100.", "rev-vdW-DF2 force constants of an adsorbate by finite differences in our DFT code (100 atoms): 515 s on 16 vCPUs (AMD EPYC)."]}